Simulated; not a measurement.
{"series": "the passivants of one O vacancy (at O103, a vacancy of O) in a stack of amorphous Al₂O₃ on β-Ga₂O₃(-201), by the passivant", "what_changes": "the passivant", "about": "These values are gathered from the members' own records, and the series may have further members that aren't given here. A pair of members is compared in the methods that have both. The methods disagree on it if two put it in opposite orders, each by more than any stated margin, and it's otherwise too close to tell if one is within that margin. Signs are counted likewise. A percentage is null where the mean size is within the margin. Agreement between methods doesn't show that they're right.", "quantities": [{"quantity": "the binding energy against the free atoms or radicals, in eV, with the Fermi level at mid-gap in β-Ga₂O₃", "methods_and_checks": ["Plane-wave PAW DFT, with waves that fade out about a cutoff of 510 eV and end at 561, the one k-point (¼, ¼, ¼) and 0.01 eV of Gaussian smearing. The meta-GGA r²SCAN and the screened hybrid HSE06 each relaxed all the atoms, at a fixed lattice. The learned potential PET-MAD proposed the forms. Each defect is in its lowest held charge, and a group such as OH is whole unless a note says otherwise. A layer's band edges are calculated apart, in the same functional on a k-mesh, and lined up by the potential at its inner atoms. They are the bulk material's, and lack a thin layer's confinement, though a monolayer's are those of the lone sheet. A crystal's have r²SCAN's shift from spin–orbit coupling, which nothing else has, and a glass's lie in the tails of its bands. Against 10 measured activation energies of H₂'s reaction with dangling bonds and of the H's loss, with zero-point terms, HSE06 was 0.35 eV off on average (16% of their size). That missed our marks, but beat predicting no change between like cases. The others' mean misses were: HISS 0.36 eV (17%), r²SCAN 0.39 eV (18%). At the Si and Ge of a channel, its barriers counted from H₂ in the gas were on average 0.33 eV too low (21%), and its energies to free an H atom 0.48 eV too high (18%). Some of the measured barriers count from H₂ dissolved in the oxide, which could move that first error by 0.1 eV (6%) either way. Those are all in Si, SiGe, SiC or SiO₂, and no other material's, passivant's or step's energy was checked. r²SCAN's anharmonic X–H stretches were on average 2.6% from 12 measured ones, some of them on free surfaces. That failed our check, as it did no better between like cases than predicting no change. Against 10 measured levels of dangling bonds at Si and SiC under SiO₂, HSE06 was 0.58 eV off on average (28% of the gap). That failed our check, as it did no better between like cases than predicting no change. On Si its +1/0 levels were on average 0.31 eV too low (28%), and its 0/−1 levels 0.13 eV too high (12%). On SiC those of a C adatom over a second-layer C, which may not be the measured centre, were 2.01 eV too high (62%). Against 46 measured levels of main-group defects in bulk crystals, placed in the middle of such stacks' channels, HSE06 gave a value for 43, and was 0.13 eV off on average (7% of the gap). That missed our marks, but beat predicting no change between like cases. Against 24 measured levels of transition metals placed likewise, HSE06 was 0.18 eV off on average (13% of the gap). That passed our check. Against 9 measured levels in insulators, which are less surely assigned, HSE06 gave a value for 7, and was 0.54 eV off on average (8% of the insulator's calculated gap), mostly too low. That missed our marks, but beat predicting no change between like cases. Against 36 measured valence offsets at insulators, HSE06 was 0.73 eV off on average (36% of their size), mostly too low. That missed our marks, but beat predicting no change between like cases. HSE06's isotropic hyperfine couplings were a median of 22% from 9 measured ones. That missed our marks, but beat predicting no change between like cases. For amorphous Al₂O₃ on β-Ga₂O₃(-201), the HSE06 barrier for holes from β-Ga₂O₃ into amorphous Al₂O₃, as a mean over its interfaces, is 0.77 eV (14% of the latter layer's calculated gap) under the median of 3 laboratories' measurements, which span 0.8 eV. On amorphous Al₂O₃ on β-Ga₂O₃(-201): The Al₂O₃ has partly ordered, following the crystal, with its O in five planes, so it is no true glass, though its band edges are taken as the glass's."], "members": [{"member": "2 H", "note": "At mid-gap HSE06 has the charge +2 when bare, and +2 with the passivant. In HSE06's charge +4 the passivant has left the vacancy's neighbours, and bonds only to O99 and O73. That charge's energies and levels are those of the open vacancy with the passivant beside it. In HSE06's charge +3 the passivant has left the vacancy's neighbours, and bonds only to O96 and O99. That charge's energies and levels are those of the open vacancy with the passivant beside it. With the passivant: In HSE06 these atoms have left their sites in the clean stack, by up to 1.8 Å: in charge +2, Al153. The energies and levels of such a charge include that rearrangement.", "HSE06": 5.41, "HISS": 5.57, "r²SCAN": 5.54}, {"member": "F", "note": "At mid-gap HSE06 has the charge +2 when bare, and +1 with the passivant.", "HSE06": 5.11, "HISS": 5.28, "r²SCAN": 5.76}, {"member": "H", "note": "At mid-gap HSE06 has the charge +2 when bare, and +3 with the passivant. In HSE06's charge +3 the passivant has left the vacancy's neighbours, and bonds only to O99. That charge's energies and levels are those of the open vacancy with the passivant beside it. In HSE06's charge +2 the passivant has left the vacancy's neighbours, and bonds only to O99. That charge's energies and levels are those of the open vacancy with the passivant beside it.", "HSE06": 2.59, "HISS": 2.59, "r²SCAN": 2.85}], "agreement": {"margin": 0.05, "all methods": {"on_each_member's_sign": {"agree": 3, "disagree": 0}, "on_each_pair's_order": {"agree": 2, "disagree": 1}}, "HISS against HSE06": {"on_each_member's_sign": {"agree": 3, "disagree": 0}, "on_each_pair's_order": {"agree": 3, "disagree": 0}, "mean_difference": 0.11, "mean_absolute_difference_as_percent_of_the_mean_size": 2.5, "mean_absolute_difference_in_changes_between_members_as_percent_of_their_mean_size": 6.0}, "r²SCAN against HSE06": {"on_each_member's_sign": {"agree": 3, "disagree": 0}, "on_each_pair's_order": {"agree": 2, "disagree": 1}, "mean_difference": 0.347, "mean_absolute_difference_as_percent_of_the_mean_size": 7.9, "mean_absolute_difference_in_changes_between_members_as_percent_of_their_mean_size": 18.4}}}, {"quantity": "the energy that passivation takes up, in eV, with atoms exchanged with their elements and the Fermi level at mid-gap in β-Ga₂O₃", "methods_and_checks": ["Plane-wave PAW DFT, with waves that fade out about a cutoff of 510 eV and end at 561, the one k-point (¼, ¼, ¼) and 0.01 eV of Gaussian smearing. The meta-GGA r²SCAN and the screened hybrid HSE06 each relaxed all the atoms, at a fixed lattice. The learned potential PET-MAD proposed the forms. Each defect is in its lowest held charge, and a group such as OH is whole unless a note says otherwise. A layer's band edges are calculated apart, in the same functional on a k-mesh, and lined up by the potential at its inner atoms. They are the bulk material's, and lack a thin layer's confinement, though a monolayer's are those of the lone sheet. A crystal's have r²SCAN's shift from spin–orbit coupling, which nothing else has, and a glass's lie in the tails of its bands. Against 10 measured activation energies of H₂'s reaction with dangling bonds and of the H's loss, with zero-point terms, HSE06 was 0.35 eV off on average (16% of their size). That missed our marks, but beat predicting no change between like cases. The others' mean misses were: HISS 0.36 eV (17%), r²SCAN 0.39 eV (18%). At the Si and Ge of a channel, its barriers counted from H₂ in the gas were on average 0.33 eV too low (21%), and its energies to free an H atom 0.48 eV too high (18%). Some of the measured barriers count from H₂ dissolved in the oxide, which could move that first error by 0.1 eV (6%) either way. Those are all in Si, SiGe, SiC or SiO₂, and no other material's, passivant's or step's energy was checked. r²SCAN's anharmonic X–H stretches were on average 2.6% from 12 measured ones, some of them on free surfaces. That failed our check, as it did no better between like cases than predicting no change. Against 10 measured levels of dangling bonds at Si and SiC under SiO₂, HSE06 was 0.58 eV off on average (28% of the gap). That failed our check, as it did no better between like cases than predicting no change. On Si its +1/0 levels were on average 0.31 eV too low (28%), and its 0/−1 levels 0.13 eV too high (12%). On SiC those of a C adatom over a second-layer C, which may not be the measured centre, were 2.01 eV too high (62%). Against 46 measured levels of main-group defects in bulk crystals, placed in the middle of such stacks' channels, HSE06 gave a value for 43, and was 0.13 eV off on average (7% of the gap). That missed our marks, but beat predicting no change between like cases. Against 24 measured levels of transition metals placed likewise, HSE06 was 0.18 eV off on average (13% of the gap). That passed our check. Against 9 measured levels in insulators, which are less surely assigned, HSE06 gave a value for 7, and was 0.54 eV off on average (8% of the insulator's calculated gap), mostly too low. That missed our marks, but beat predicting no change between like cases. Against 36 measured valence offsets at insulators, HSE06 was 0.73 eV off on average (36% of their size), mostly too low. That missed our marks, but beat predicting no change between like cases. HSE06's isotropic hyperfine couplings were a median of 22% from 9 measured ones. That missed our marks, but beat predicting no change between like cases. For amorphous Al₂O₃ on β-Ga₂O₃(-201), the HSE06 barrier for holes from β-Ga₂O₃ into amorphous Al₂O₃, as a mean over its interfaces, is 0.77 eV (14% of the latter layer's calculated gap) under the median of 3 laboratories' measurements, which span 0.8 eV. On amorphous Al₂O₃ on β-Ga₂O₃(-201): The Al₂O₃ has partly ordered, following the crystal, with its O in five planes, so it is no true glass, though its band edges are taken as the glass's."], "members": [{"member": "2 H", "note": "At mid-gap HSE06 has the charge +2 when bare, and +2 with the passivant. In HSE06's charge +4 the passivant has left the vacancy's neighbours, and bonds only to O99 and O73. That charge's energies and levels are those of the open vacancy with the passivant beside it. In HSE06's charge +3 the passivant has left the vacancy's neighbours, and bonds only to O96 and O99. That charge's energies and levels are those of the open vacancy with the passivant beside it. With the passivant: In HSE06 these atoms have left their sites in the clean stack, by up to 1.8 Å: in charge +2, Al153. The energies and levels of such a charge include that rearrangement.", "HSE06": -0.88, "HISS": -1.05, "r²SCAN": -0.87}, {"member": "F", "note": "At mid-gap HSE06 has the charge +2 when bare, and +1 with the passivant.", "HSE06": -4.33, "HISS": -4.64, "r²SCAN": -4.91}, {"member": "H", "note": "At mid-gap HSE06 has the charge +2 when bare, and +3 with the passivant. In HSE06's charge +3 the passivant has left the vacancy's neighbours, and bonds only to O99. That charge's energies and levels are those of the open vacancy with the passivant beside it. In HSE06's charge +2 the passivant has left the vacancy's neighbours, and bonds only to O99. That charge's energies and levels are those of the open vacancy with the passivant beside it.", "HSE06": -0.32, "HISS": -0.33, "r²SCAN": -0.52}], "agreement": {"margin": 0.05, "all methods": {"on_each_member's_sign": {"agree": 3, "disagree": 0}, "on_each_pair's_order": {"agree": 3, "disagree": 0}}, "HISS against HSE06": {"on_each_member's_sign": {"agree": 3, "disagree": 0}, "on_each_pair's_order": {"agree": 3, "disagree": 0}, "mean_difference": -0.163, "mean_absolute_difference_as_percent_of_the_mean_size": 8.9, "mean_absolute_difference_in_changes_between_members_as_percent_of_their_mean_size": 7.5}, "r²SCAN against HSE06": {"on_each_member's_sign": {"agree": 3, "disagree": 0}, "on_each_pair's_order": {"agree": 3, "disagree": 0}, "mean_difference": -0.257, "mean_absolute_difference_as_percent_of_the_mean_size": 14.3, "mean_absolute_difference_in_changes_between_members_as_percent_of_their_mean_size": 14.7}}}, {"quantity": "the level +3/+2 with the passivant, in eV over the valence edge of β-Ga₂O₃", "methods_and_checks": ["Plane-wave PAW DFT, with waves that fade out about a cutoff of 510 eV and end at 561, the one k-point (¼, ¼, ¼) and 0.01 eV of Gaussian smearing. The meta-GGA r²SCAN and the screened hybrid HSE06 each relaxed all the atoms, at a fixed lattice. The learned potential PET-MAD proposed the forms. Each defect is in its lowest held charge, and a group such as OH is whole unless a note says otherwise. A layer's band edges are calculated apart, in the same functional on a k-mesh, and lined up by the potential at its inner atoms. They are the bulk material's, and lack a thin layer's confinement, though a monolayer's are those of the lone sheet. A crystal's have r²SCAN's shift from spin–orbit coupling, which nothing else has, and a glass's lie in the tails of its bands. Against 10 measured activation energies of H₂'s reaction with dangling bonds and of the H's loss, with zero-point terms, HSE06 was 0.35 eV off on average (16% of their size). That missed our marks, but beat predicting no change between like cases. The others' mean misses were: HISS 0.36 eV (17%), r²SCAN 0.39 eV (18%). At the Si and Ge of a channel, its barriers counted from H₂ in the gas were on average 0.33 eV too low (21%), and its energies to free an H atom 0.48 eV too high (18%). Some of the measured barriers count from H₂ dissolved in the oxide, which could move that first error by 0.1 eV (6%) either way. Those are all in Si, SiGe, SiC or SiO₂, and no other material's, passivant's or step's energy was checked. r²SCAN's anharmonic X–H stretches were on average 2.6% from 12 measured ones, some of them on free surfaces. That failed our check, as it did no better between like cases than predicting no change. Against 10 measured levels of dangling bonds at Si and SiC under SiO₂, HSE06 was 0.58 eV off on average (28% of the gap). That failed our check, as it did no better between like cases than predicting no change. On Si its +1/0 levels were on average 0.31 eV too low (28%), and its 0/−1 levels 0.13 eV too high (12%). On SiC those of a C adatom over a second-layer C, which may not be the measured centre, were 2.01 eV too high (62%). Against 46 measured levels of main-group defects in bulk crystals, placed in the middle of such stacks' channels, HSE06 gave a value for 43, and was 0.13 eV off on average (7% of the gap). That missed our marks, but beat predicting no change between like cases. Against 24 measured levels of transition metals placed likewise, HSE06 was 0.18 eV off on average (13% of the gap). That passed our check. Against 9 measured levels in insulators, which are less surely assigned, HSE06 gave a value for 7, and was 0.54 eV off on average (8% of the insulator's calculated gap), mostly too low. That missed our marks, but beat predicting no change between like cases. Against 36 measured valence offsets at insulators, HSE06 was 0.73 eV off on average (36% of their size), mostly too low. That missed our marks, but beat predicting no change between like cases. HSE06's isotropic hyperfine couplings were a median of 22% from 9 measured ones. That missed our marks, but beat predicting no change between like cases. For amorphous Al₂O₃ on β-Ga₂O₃(-201), the HSE06 barrier for holes from β-Ga₂O₃ into amorphous Al₂O₃, as a mean over its interfaces, is 0.77 eV (14% of the latter layer's calculated gap) under the median of 3 laboratories' measurements, which span 0.8 eV. On amorphous Al₂O₃ on β-Ga₂O₃(-201): The Al₂O₃ has partly ordered, following the crystal, with its O in five planes, so it is no true glass, though its band edges are taken as the glass's."], "members": [{"member": "2 H", "note": "In HSE06 these two charges are never the lowest together. In HSE06's charge +4 the passivant has left the vacancy's neighbours, and bonds only to O99 and O73. That charge's energies and levels are those of the open vacancy with the passivant beside it. In HSE06's charge +3 the passivant has left the vacancy's neighbours, and bonds only to O96 and O99. That charge's energies and levels are those of the open vacancy with the passivant beside it. With the passivant: In HSE06 these atoms have left their sites in the clean stack, by up to 1.8 Å: in charge +2, Al153. The energies and levels of such a charge include that rearrangement.", "HSE06": 0.03, "HISS": 0.33, "TASK": -1.52, "r²SCAN": -0.83}, {"member": "H", "note": "In HSE06 these two charges are never the lowest together. In HSE06's charge +3 the passivant has left the vacancy's neighbours, and bonds only to O99. That charge's energies and levels are those of the open vacancy with the passivant beside it. In HSE06's charge +2 the passivant has left the vacancy's neighbours, and bonds only to O99. That charge's energies and levels are those of the open vacancy with the passivant beside it.", "HSE06": 3.09, "HISS": 3.72, "TASK": 2.34, "r²SCAN": 2.12}], "agreement": {"margin": 0.05, "HISS against HSE06": {"on_each_member's_sign": {"agree": 1, "disagree": 0, "too_close_to_tell": 1}, "on_each_pair's_order": {"agree": 1, "disagree": 0}, "mean_difference": 0.465, "mean_absolute_difference_as_percent_of_the_mean_size": 29.8, "mean_absolute_difference_in_changes_between_members_as_percent_of_their_mean_size": 10.8}, "TASK against HSE06": {"on_each_member's_sign": {"agree": 1, "disagree": 0, "too_close_to_tell": 1}, "on_each_pair's_order": {"agree": 1, "disagree": 0}, "mean_difference": -1.15, "mean_absolute_difference_as_percent_of_the_mean_size": 73.7, "mean_absolute_difference_in_changes_between_members_as_percent_of_their_mean_size": 26.1}, "r²SCAN against HSE06": {"on_each_member's_sign": {"agree": 1, "disagree": 0, "too_close_to_tell": 1}, "on_each_pair's_order": {"agree": 1, "disagree": 0}, "mean_difference": -0.915, "mean_absolute_difference_as_percent_of_the_mean_size": 58.7, "mean_absolute_difference_in_changes_between_members_as_percent_of_their_mean_size": 3.6}}}, {"quantity": "the level +2/+1 with the passivant, in eV over the valence edge of β-Ga₂O₃", "methods_and_checks": ["Plane-wave PAW DFT, with waves that fade out about a cutoff of 510 eV and end at 561, the one k-point (¼, ¼, ¼) and 0.01 eV of Gaussian smearing. The meta-GGA r²SCAN and the screened hybrid HSE06 each relaxed all the atoms, at a fixed lattice. The learned potential PET-MAD proposed the forms. Each defect is in its lowest held charge, and a group such as OH is whole unless a note says otherwise. A layer's band edges are calculated apart, in the same functional on a k-mesh, and lined up by the potential at its inner atoms. They are the bulk material's, and lack a thin layer's confinement, though a monolayer's are those of the lone sheet. A crystal's have r²SCAN's shift from spin–orbit coupling, which nothing else has, and a glass's lie in the tails of its bands. Against 10 measured activation energies of H₂'s reaction with dangling bonds and of the H's loss, with zero-point terms, HSE06 was 0.35 eV off on average (16% of their size). That missed our marks, but beat predicting no change between like cases. The others' mean misses were: HISS 0.36 eV (17%), r²SCAN 0.39 eV (18%). At the Si and Ge of a channel, its barriers counted from H₂ in the gas were on average 0.33 eV too low (21%), and its energies to free an H atom 0.48 eV too high (18%). Some of the measured barriers count from H₂ dissolved in the oxide, which could move that first error by 0.1 eV (6%) either way. Those are all in Si, SiGe, SiC or SiO₂, and no other material's, passivant's or step's energy was checked. r²SCAN's anharmonic X–H stretches were on average 2.6% from 12 measured ones, some of them on free surfaces. That failed our check, as it did no better between like cases than predicting no change. Against 10 measured levels of dangling bonds at Si and SiC under SiO₂, HSE06 was 0.58 eV off on average (28% of the gap). That failed our check, as it did no better between like cases than predicting no change. On Si its +1/0 levels were on average 0.31 eV too low (28%), and its 0/−1 levels 0.13 eV too high (12%). On SiC those of a C adatom over a second-layer C, which may not be the measured centre, were 2.01 eV too high (62%). Against 46 measured levels of main-group defects in bulk crystals, placed in the middle of such stacks' channels, HSE06 gave a value for 43, and was 0.13 eV off on average (7% of the gap). That missed our marks, but beat predicting no change between like cases. Against 24 measured levels of transition metals placed likewise, HSE06 was 0.18 eV off on average (13% of the gap). That passed our check. Against 9 measured levels in insulators, which are less surely assigned, HSE06 gave a value for 7, and was 0.54 eV off on average (8% of the insulator's calculated gap), mostly too low. That missed our marks, but beat predicting no change between like cases. Against 36 measured valence offsets at insulators, HSE06 was 0.73 eV off on average (36% of their size), mostly too low. That missed our marks, but beat predicting no change between like cases. HSE06's isotropic hyperfine couplings were a median of 22% from 9 measured ones. That missed our marks, but beat predicting no change between like cases. For amorphous Al₂O₃ on β-Ga₂O₃(-201), the HSE06 barrier for holes from β-Ga₂O₃ into amorphous Al₂O₃, as a mean over its interfaces, is 0.77 eV (14% of the latter layer's calculated gap) under the median of 3 laboratories' measurements, which span 0.8 eV. On amorphous Al₂O₃ on β-Ga₂O₃(-201): The Al₂O₃ has partly ordered, following the crystal, with its O in five planes, so it is no true glass, though its band edges are taken as the glass's."], "members": [{"member": "2 H", "note": "In HSE06 these two charges are never the lowest together. In HSE06's charge +4 the passivant has left the vacancy's neighbours, and bonds only to O99 and O73. That charge's energies and levels are those of the open vacancy with the passivant beside it. In HSE06's charge +3 the passivant has left the vacancy's neighbours, and bonds only to O96 and O99. That charge's energies and levels are those of the open vacancy with the passivant beside it. With the passivant: In HSE06 these atoms have left their sites in the clean stack, by up to 1.8 Å: in charge +2, Al153. The energies and levels of such a charge include that rearrangement.", "HSE06": 5.1, "HISS": 5.85, "TASK": 4.61, "r²SCAN": 3.98}, {"member": "H", "note": "In HSE06 these two charges are never the lowest together. In HSE06's charge +3 the passivant has left the vacancy's neighbours, and bonds only to O99. That charge's energies and levels are those of the open vacancy with the passivant beside it. In HSE06's charge +2 the passivant has left the vacancy's neighbours, and bonds only to O99. That charge's energies and levels are those of the open vacancy with the passivant beside it.", "HSE06": 1.3, "HISS": 1.78, "TASK": 0.17, "r²SCAN": 0.38}], "agreement": {"margin": 0.05, "HISS against HSE06": {"on_each_member's_sign": {"agree": 2, "disagree": 0}, "on_each_pair's_order": {"agree": 1, "disagree": 0}, "mean_difference": 0.615, "mean_absolute_difference_as_percent_of_the_mean_size": 19.2, "mean_absolute_difference_in_changes_between_members_as_percent_of_their_mean_size": 7.1}, "TASK against HSE06": {"on_each_member's_sign": {"agree": 2, "disagree": 0}, "on_each_pair's_order": {"agree": 1, "disagree": 0}, "mean_difference": -0.81, "mean_absolute_difference_as_percent_of_the_mean_size": 25.3, "mean_absolute_difference_in_changes_between_members_as_percent_of_their_mean_size": 16.8}, "r²SCAN against HSE06": {"on_each_member's_sign": {"agree": 2, "disagree": 0}, "on_each_pair's_order": {"agree": 1, "disagree": 0}, "mean_difference": -1.02, "mean_absolute_difference_as_percent_of_the_mean_size": 31.9, "mean_absolute_difference_in_changes_between_members_as_percent_of_their_mean_size": 5.3}}}]}